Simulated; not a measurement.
{"subject": "Segregation of Ti to the coincidence interface of Mo(110) with β-Si3N4(0001)", "series": ["Guests at the coincidence interface of Mo(110) with β-Si3N4(0001), in which the guest changes", "Ti at the interfaces of Mo (bcc), in which the other material or the faces that meet changes"], "method": "Plane-wave PAW r²SCAN, at a cutoff of 510 eV, with no spin–orbit coupling, zero-point energy or entropy. The periodic cell has 202 sites and one guest for every 1.05 nm² of the interface, 7.7 Å from its images. Its size is fixed, and its second interface, whose atoms are held, is 13.0 Å away across the Mo. The learned potential PET-MAD proposed forms at the interface from 45 starts. r²SCAN relaxed 9 of those forms, mostly the likeliest to be lowest. The perfect crystal, in a cell of 128 sites, was searched likewise. The starts had the guest both on sites and in holes, and an atom that it replaces goes to the perfect crystal. A guest beside a vacancy wasn't tried, and a large one may lie lower there. Nor was it tried on the sites of the Si3N4 or inside that, where it may lie lower. Relaxations ran to 0.015 eV/Å, looser than the program's default, on 3 k-points with a Gaussian smearing of 0.25 eV. Each energy is a single point on 24 k-points, at a smearing of 0.15 eV, with a search for lower electronic states, extrapolated to no smearing. In those the program solves a few k-points and interpolates to the rest, which isn't its default, and the search's trials take a coarser mesh. The other cells' meshes are about as dense. The other methods are such single points on r²SCAN's lowest structures, scaled to their own volume of Mo: PBEsol (480 eV, lengths × 0.9932) and RPBE (480 eV, lengths × 1.008). Neighbours are an element's atoms up to 1.25 times as far as its nearest. A segregation energy is a form's energy less that of the guest's lowest form in the perfect crystal, so a negative one means that the interface binds it. Whether the guest would dissolve or precipitate isn't tested.", "known_errors": "In our tests on 6 cases at interfaces, twice the area moved the lowest segregation energy by 0.04 eV on average (8% of the mean size, and at most 0.11 eV), and the change in the work of separation by 0.07 eV on average (8% of the mean size, and at most 0.18 eV). Harder searches on other potentials found a form over 0.05 eV lower, in the bulk or at the interface, in none of 20 random cases, and on the faces in 4 of 20. None of those tests had a compound wire or SiO2. ", "lab_check": "Too few measurements could be compared to pass or fail our segregation energies at interfaces. Against the only one, a loosely measured enthalpy at Al's interface with Al₂O₃, r²SCAN bound the guest too weakly, by 57% of the measured size.", "clean_interface": {"method": "r²SCAN", "surface_cells_of_wire_and_partner": [15, 2], "angle_between_their_shortest_lattice_vectors_deg": 19.5, "wire_strain_percent": 0, "partner_principal_strains_percent": [3.6, 1.5], "wire_thickness_A": 13.0, "partner_thickness_A": 12.1, "wire_atoms_in_a_full_layer": 15, "wire_atoms_added_at_the_interface": 0, "wires_outer_layers": [{"atoms": 15, "spacing_from_the_partners_first_layer_A": 1.93}], "pairs_across_the_interface": {"Mo-N": {"shortest_A": 2.11, "within_2.7_A": {"pairs_per_nm2": 15.2, "mean_A": 2.3}}, "Mo-Si": {"shortest_A": 2.39, "within_3.18_A": {"pairs_per_nm2": 18.0, "mean_A": 2.68}}}, "work_of_separation_J_m2": 3.3, "parted_face": "The faces keep the interface's own arrangement or number of atoms, so they aren't both perfect.", "work_of_adhesion_against_a_perfect_face_J_m2": 3.16, "work_of_parting_one_layer_within_the_wire_J_m2": 5.85, "found_by": "learned potentials' searches over translations and the number of the wire's atoms, with the lowest forms relaxed in r²SCAN. The orientation and termination were chosen, and the interface was kept sharp."}, "in_the_perfect_crystal": [{"form": "in place of Mo", "r²SCAN": {"site_without_the_guest": {"neighbours": "14 Mo at a mean 2.91 Å", "Voronoi_volume_A3": 15.6}, "guest_to_neighbours_A": {"Mo": [2.74, 2.74, 2.74, 2.74, 2.74, 2.74, 2.74, 2.74, 3.14, 3.14, 3.14, 3.14, 3.14, 3.14]}, "guest_Voronoi_volume_A3": 15.8, "largest_move_of_the_host_A": 0.01, "guest_Bader_charge_e": 1.21, "guest_Hirshfeld_moment_muB": 0.0}, "PBEsol": {"guest_Hirshfeld_moment_muB": 0.0}, "RPBE": {"guest_Hirshfeld_moment_muB": 0.0}}], "at_the_interface": [{"form": "in place of Mo, 0.8 Å from the plane (the tightest site)", "such_places_per_nm2": 0.95, "r²SCAN": {"site_without_the_guest": {"neighbours": "2 N at a mean 2.15 Å, 2 Si at a mean 2.77 Å and 9 Mo at a mean 2.90 Å", "Voronoi_volume_A3": 13.9}, "guest_to_neighbours_A": {"N": [2.05, 2.09], "Si": [2.58, 2.82], "Mo": [2.7, 2.72, 2.82, 2.85, 2.9, 2.93, 3.0, 3.24, 3.31]}, "guest_Voronoi_volume_A3": 13.9, "largest_move_of_the_host_A": 0.06, "guest_Bader_charge_e": 1.46, "guest_Hirshfeld_moment_muB": 0.0, "segregation_energy_eV": -0.66}, "PBEsol": {"guest_Hirshfeld_moment_muB": 0.0}, "RPBE": {"guest_Hirshfeld_moment_muB": 0.0}}, {"form": "in place of Mo, 0.8 Å from the plane", "such_places_per_nm2": 0.95, "r²SCAN": {"site_without_the_guest": {"neighbours": "1 N at a mean 2.12 Å and 10 Mo at a mean 2.93 Å", "Voronoi_volume_A3": 15.9}, "guest_to_neighbours_A": {"N": [2.06], "Mo": [2.77, 2.77, 2.8, 2.81, 2.92, 2.97, 2.99, 3.19, 3.36, 3.38]}, "guest_Voronoi_volume_A3": 16.1, "largest_move_of_the_host_A": 0.06, "guest_Bader_charge_e": 1.35, "guest_Hirshfeld_moment_muB": 0.0, "segregation_energy_eV": -0.61}}, {"form": "in place of Mo, 0.9 Å from the plane", "such_places_per_nm2": 0.95, "r²SCAN": {"site_without_the_guest": {"neighbours": "1 N at a mean 2.11 Å, 10 Mo at a mean 2.92 Å and 3 Si at a mean 3.18 Å", "Voronoi_volume_A3": 16.0}, "guest_to_neighbours_A": {"N": [2.01], "Si": [2.73, 3.31, 3.35], "Mo": [2.74, 2.76, 2.8, 2.81, 2.82, 2.9, 3.1, 3.21, 3.23, 3.25]}, "guest_Voronoi_volume_A3": 16.3, "largest_move_of_the_host_A": 0.06, "guest_Bader_charge_e": 1.36, "guest_Hirshfeld_moment_muB": 0.0, "segregation_energy_eV": -0.42}}, {"form": "in place of Mo, 0.9 Å from the plane (the roomiest site)", "such_places_per_nm2": 0.95, "r²SCAN": {"site_without_the_guest": {"neighbours": "9 Mo at a mean 2.86 Å, 1 N at a mean 2.64 Å and 4 Si at a mean 3.57 Å", "Voronoi_volume_A3": 16.9}, "guest_to_neighbours_A": {"N": [2.42], "Mo": [2.66, 2.75, 2.8, 2.83, 2.89, 2.95, 3.14, 3.23, 3.25], "Si": [3.02, 3.47, 3.56, 3.64]}, "guest_Voronoi_volume_A3": 17.2, "largest_move_of_the_host_A": 0.07, "guest_Bader_charge_e": 1.25, "guest_Hirshfeld_moment_muB": 0.0, "segregation_energy_eV": -0.38}}, {"form": "in place of Mo, 1.0 Å from the plane", "such_places_per_nm2": 0.95, "r²SCAN": {"site_without_the_guest": {"neighbours": "1 N at a mean 2.29 Å, 9 Mo at a mean 2.85 Å and 2 Si at a mean 2.71 Å", "Voronoi_volume_A3": 15.0}, "guest_to_neighbours_A": {"N": [2.18], "Si": [2.6, 2.7], "Mo": [2.64, 2.7, 2.75, 2.79, 2.82, 2.94, 3.01, 3.02, 3.25]}, "guest_Voronoi_volume_A3": 15.1, "largest_move_of_the_host_A": 0.05, "guest_Bader_charge_e": 1.28, "guest_Hirshfeld_moment_muB": 0.0, "segregation_energy_eV": -0.36}}, {"form": "in place of Mo, 1.1 Å from the plane", "such_places_per_nm2": 0.95, "r²SCAN": {"site_without_the_guest": {"neighbours": "1 N at a mean 2.26 Å, 10 Mo at a mean 2.86 Å and 3 Si at a mean 2.80 Å", "Voronoi_volume_A3": 14.6}, "guest_to_neighbours_A": {"N": [2.16], "Mo": [2.66, 2.7, 2.7, 2.74, 2.81, 2.86, 3.07, 3.11, 3.13, 3.14], "Si": [2.69, 2.72, 2.82]}, "guest_Voronoi_volume_A3": 14.6, "largest_move_of_the_host_A": 0.07, "guest_Bader_charge_e": 1.27, "guest_Hirshfeld_moment_muB": 0.0, "segregation_energy_eV": -0.32}}], "lowest_form": {"segregation_energy_eV": {"r²SCAN": -0.66, "PBEsol": -0.53, "RPBE": -0.56}, "agreement": "The methods agree on the sign. In r²SCAN, PBEsol and RPBE the interface binds the guest. They span 0.13 eV, or 20% of the largest."}, "cohesion": {"method": "The cell is parted between its two materials by 13 Å of vacuum, with a dipole correction, and relaxed. The change in the work of separation is the guest's energy on the faces less that in its lowest form at the interface (Rice and Wang's measure), so a positive one strengthens it and a negative one embrittles it. This is ideal brittle parting, with no plasticity, and it matters only as far as the guest gathers there. r²SCAN relaxed 6 of the potential's forms on the faces. The two materials stay joined at the cell's second interface.", "lab_check": "This sort missed its lab check, of the sign of a guest's effect on adhesion. With the guest in the lowest form that counted on either face, r²SCAN (in some cases r²SCAN+rVV10) had the right sign in 12 of 13 cases where it lowers a measured adhesion, and in 6 of 11 where it raises one (3 of 11 before we found values on oxides' faces unsound, and stopped counting them). With the guest kept on the wire's face those were 9 of 13 and 9 of 11. Most of the measurements are loose, and a bare face can be far more reactive than a real one.", "doubts": ["Some of these results are doubtful; see the notes after them."], "with_the_guest_on_the_face_of_the_wire": {"form": "in place of Mo, in the outermost plane of the face of Mo", "r²SCAN": {"site_without_the_guest": {"neighbours": "10 Mo at a mean 2.87 Å"}, "guest_to_neighbours_A": {"Mo": [2.74, 2.74, 2.77, 2.77, 2.77, 2.78, 3.13, 3.13, 3.13, 3.14]}, "largest_move_of_the_host_A": 0.05, "guest_Bader_charge_e": 1.06, "guest_Hirshfeld_moment_muB": 0.0, "change_in_work_function_eV": -0.02, "segregation_energy_eV": -0.08}, "PBEsol": {"guest_Hirshfeld_moment_muB": 0.0}, "RPBE": {"guest_Hirshfeld_moment_muB": 0.0}, "change_in_work_of_separation_eV_per_guest": {"r²SCAN": 0.58, "PBEsol": 0.44, "RPBE": 0.49}}, "with_the_guest_on_the_face_of_the_other_material": {"form": "added, in the outermost plane of the face of Si3N4", "r²SCAN": {"guest_to_neighbours_A": {"N": [1.97, 2.02, 2.16], "Si": [2.49, 2.74]}, "largest_move_of_the_host_A": 0.6, "guest_Bader_charge_e": 1.67, "guest_Hirshfeld_moment_muB": 0.98, "change_in_work_function_eV": -0.54}, "PBEsol": {"guest_Hirshfeld_moment_muB": 0.88}, "RPBE": {"guest_Hirshfeld_moment_muB": 0.93}}, "notes_on_the_results": {"doubts": ["So its faces are metastable, and the value of a guest that disturbs them is unsure by up to about 0.9 eV.", "The bare Si3N4 is rough and soft. "]}}, "structure": {"about": "The lowest form at the interface, relaxed in r²SCAN, in Å, from the guest outwards. The interface is normal to z.", "cell": [[0.0, 7.718, 0.0], [-13.643, 0.0, 0.0], [-1.589, -1.195, 25.086]], "atoms": "Ti 0.00 0.00 0.00; N -0.16 1.35 1.53; N -0.23 -1.61 1.32; Si 1.55 1.07 1.76; Mo -2.66 0.14 -0.44; Mo 1.12 -2.46 -0.26; Mo -0.76 -1.19 -2.44; Si -1.91 1.22 1.69; Mo -0.75 2.75 -0.16; Mo -1.65 -2.38 -0.06; Mo 2.91 0.09 -0.24; Mo 1.07 1.43 -2.41; Mo -1.64 1.41 -2.42; Mo 1.95 -1.11 -2.44; Mo 2.19 2.73 -0.32; Si -0.69 -2.03 2.98; N 2.03 0.19 3.17; N 2.15 2.74 1.97; N -2.44 0.47 3.16; N -2.49 2.88 1.68; Si 0.81 -3.90 1.66; N -2.44 -2.28 2.90; Mo 0.14 -3.73 -2.39; Mo -3.47 -1.23 -2.50; Mo -3.52 2.77 -0.17; Mo 3.78 -2.40 -0.34; N 4.26 -0.87 1.54; Si 0.94 0.17 4.51; N -0.16 -1.20 4.46; Mo 0.17 0.13 -4.67; Si -3.53 -0.89 3.01; N -0.11 1.59 4.47; Mo 3.83 1.39 -2.44; N 0.12 -3.57 3.19; Si 3.77 -0.06 3.04; Mo -4.34 -2.38 -0.19; N -4.62 -0.95 1.62; Si -1.88 1.38 4.54; Mo -4.39 1.42 -2.52; Mo -5.27 0.14 -0.33; Mo -2.59 3.96 -2.40; Mo -2.54 0.13 -4.69; Mo 2.91 -3.74 -2.48; Mo 1.08 -2.45 -4.68; Mo -0.73 2.71 -4.66; Mo 4.71 -1.15 -2.50; Si 3.37 2.94 3.20; Mo 2.89 0.12 -4.68; Mo -1.63 -2.44 -4.67; Mo 4.82 2.76 -0.22; Mo 5.60 0.07 -0.23; N 4.44 1.57 3.03; Si 0.61 3.20 4.57; Mo 1.98 2.69 -4.66; Si 4.91 -2.58 1.76; Si -3.08 -3.92 3.04; N 2.37 3.02 4.63; N -2.61 2.99 4.53; N 4.22 -0.88 4.53; N 1.92 0.12 5.96; Si -0.65 -2.07 5.93; N 4.36 -3.34 3.21; Mo -3.44 2.70 -4.67; N -4.46 -0.86 4.52; N -2.39 0.56 5.99; Mo 3.80 -2.46 -4.70; Si -6.36 -0.69 1.76; Mo -6.18 2.56 -0.27; Mo -6.19 -1.16 -2.50; N -2.40 -2.27 5.92; Mo -4.37 -2.45 -4.68; N -4.84 -3.75 3.17; Si -3.45 -0.85 5.95; Si 3.69 -0.02 5.95; N 0.11 -3.67 6.00; Mo -0.73 -1.16 -6.90; Mo 6.60 -2.42 -0.42; Mo -5.28 3.95 -2.47; Mo -5.27 0.13 -4.70; Si -5.85 -3.67 1.75; Mo 6.54 1.39 -2.49; Mo 1.08 1.42 -6.91; Si 6.19 1.79 3.08; Mo 4.71 2.68 -4.69; Si 4.95 -2.48 4.61; Mo -1.63 1.41 -6.90; N 6.64 -2.32 1.84; Mo 1.99 -1.16 -6.92; Mo 5.63 3.95 -2.47; Mo 5.63 0.11 -4.71; N 6.66 2.70 1.70; Si 0.93 0.16 7.40; N -6.75 0.19 3.19; N -0.13 -1.25 7.38; Si 3.37 3.02 6.05; N -0.11 1.58 7.42; N 4.41 1.60 5.98; Si -6.22 -0.68 4.60; Si -3.12 -3.88 5.97; Si -1.87 1.39 7.44; Mo -3.45 -1.16 -6.92; Mo 0.18 3.98 -6.90; Mo 3.80 1.39 -6.92; Si 0.60 3.20 7.46; N 4.44 -3.30 6.06; Mo -6.20 2.69 -4.70; Mo -4.36 1.39 -6.90; Si -5.87 -3.71 4.59; Mo -2.55 3.97 -6.90; N -2.63 2.98 7.41; N 2.37 3.06 7.47; Mo 6.54 -2.45 -4.71; Mo 4.72 -1.18 -6.92; Mo 2.90 3.97 -6.93; N 4.20 -0.84 7.40; N -4.88 -3.72 6.03; N -6.93 -2.29 4.58; N -4.44 -0.82 7.41; N -6.95 2.62 4.56; Si 6.18 1.78 6.00; N -6.70 0.19 6.03; N 1.93 0.17 8.83; Si -0.64 -2.09 8.83; Mo 0.18 0.16 -9.16; N -2.36 0.53 8.88; Si 4.96 -2.43 7.48; Mo -6.20 -1.17 -6.93; N -2.40 -2.28 8.86; Mo -2.55 0.16 -9.14; Mo 1.08 -2.46 -9.14; Si -3.45 -0.85 8.85; Mo -5.28 3.97 -6.90; Si 3.70 0.04 8.81; Mo 2.89 0.11 -9.12; Mo -0.73 2.73 -9.14; Mo -1.65 -2.44 -9.13; Mo 6.54 1.38 -6.93; N 0.08 -3.69 8.92; Si -6.20 -0.65 7.47; Mo 5.62 3.97 -6.92; Mo 1.98 2.69 -9.21; Si 3.37 3.07 8.89; N 4.42 1.65 8.90; Mo -3.44 2.69 -9.09; Si -3.12 -3.89 8.85; Si -5.88 -3.68 7.48; Mo 3.81 -2.48 -9.17; N -0.06 -1.25 10.25; Si 0.97 0.18 10.30; Mo -4.35 -2.39 -9.10; N -6.92 -2.26 7.50; N 4.44 -3.25 8.93; N -6.94 2.63 7.44; N -0.10 1.57 10.40; Mo -5.25 0.12 -9.21; Mo 4.72 2.63 -9.13; Si -1.86 1.33 10.36; N -4.88 -3.69 8.92; Mo 5.64 0.08 -9.24; Si 0.57 3.19 10.41; N -2.60 2.92 10.25; Si 6.20 1.81 8.89; N 2.34 3.12 10.30; N 4.27 -0.78 10.22; N -6.70 0.20 8.91; N -4.48 -0.82 10.28; Mo -6.16 2.64 -9.07; Mo -0.80 -1.11 -11.22; Mo 6.55 -2.45 -9.13; Mo 2.06 -1.22 -11.28; Mo 1.01 1.37 -11.43; Mo -1.65 1.62 -11.35; Si 4.95 -2.37 10.37; N 2.05 0.24 11.61; Si -0.63 -2.03 11.69; N -2.29 0.38 11.76; Mo -3.52 -1.19 -11.44; Mo 3.67 1.29 -11.42; N -2.36 -2.32 11.62; Mo 0.19 4.08 -11.41; Si -6.24 -0.63 10.40; Si 3.75 0.09 11.61; Si -3.47 -0.94 11.68; Mo -4.27 1.37 -11.45; Mo -2.59 4.05 -11.33; Mo 4.76 -1.16 -11.40; Mo 2.91 4.04 -11.40; Si -5.83 -3.66 10.42; N 0.05 -3.76 11.92; Si 3.31 3.21 11.73; N -6.90 2.68 10.28; Si -3.02 -3.95 11.69; N 4.47 1.75 11.78; N -6.92 -2.26 10.51; Mo -5.27 3.98 -11.08; N 4.31 -3.07 11.82; Mo 5.57 3.77 -11.15; N -4.75 -3.66 11.80; Mo 6.66 1.41 -11.41; N -6.84 0.26 11.77; Mo 7.38 -1.40 -11.52; Si -7.38 1.93 11.77"}, "run_times": ["relaxations with the learned potential PET-MAD, which propose the guest's sites, 3 runs (128 to 202 atoms): 99 to 384 s each on 16 vCPUs (AMD EPYC, Intel Xeon).", "r²SCAN relaxation, 16 runs (128 to 203 atoms): 151 to 854 s each on 8 vCPUs (AMD EPYC, Intel Xeon).", "r²SCAN single point, with a search for lower electronic states, in the DFT code, 9 runs (128 to 202 atoms): 35 to 78 s each on one H200.", "r²SCAN single point, with a search for lower electronic states, in the DFT code (128 atoms): 604 s on 16 vCPUs (AMD EPYC).", "PBEsol stresses of the perfect crystal, for its lattice, in the DFT code (1 atoms): 5 s on 16 vCPUs (AMD EPYC).", "PBEsol single point, with a search for lower electronic states, in the DFT code, 2 runs (128 to 202 atoms): 31 to 38 s each on one H200.", "PBEsol single point, with a search for lower electronic states, in the DFT code, 2 runs (128 to 202 atoms): 269 to 609 s each on 16 vCPUs (AMD EPYC).", "RPBE stresses of the perfect crystal, for its lattice, in the DFT code (1 atoms): 4 s on 16 vCPUs (AMD EPYC).", "RPBE single point, with a search for lower electronic states, in the DFT code, 4 runs (128 to 202 atoms): 27 to 33 s each on one H200.", "RPBE single point, with a search for lower electronic states, in the DFT code, 2 runs (128 to 202 atoms): 164 to 713 s each on 16 vCPUs (AMD EPYC).", "r²SCAN single point, with a search for lower electronic states, in the DFT code, 3 runs (202 to 203 atoms): 48 to 92 s each on one H100.", "PBEsol single point, with a search for lower electronic states, in the DFT code, 3 runs (202 to 203 atoms): 24 to 59 s each on one H100.", "r²SCAN relaxation, 4 runs (202 atoms): 18 to 30 s each on one H200.", "r²SCAN relaxation, 3 runs (202 to 203 atoms): 385 to 843 s each on 16 vCPUs (AMD EPYC).", "r²SCAN relaxation, 5 runs (202 to 203 atoms): 20 to 46 s each on one H100.", "RPBE single point, with a search for lower electronic states, in the DFT code (203 atoms): 56 s on one H100."]}